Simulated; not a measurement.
{"formula": "Mg3B7O13F", "space_group": "R3c", "property": "band gap", "method": {"name": "HSE06, without phonons or spin–orbit coupling, but for the values that name the coupling", "program": "dft"}, "values": {"band_gap_eV": 7.06, "gap_type": "direct", "valence_top_at": "Γ", "conduction_bottom_at": "Γ", "least_direct_gap_eV": 7.06, "band_gap_with_spin_orbit_eV": 7.06}, "structure": {"cell": {"a": 8.46, "c": 21.13}, "sites": [["Mg", "18b", 0.059, 0.529, 0], ["B", "6a", 0, 0, 0.1122], ["B", "18b", 0.0055, 0.4996, 0.2591], ["B", "18b", 0.1009, 0.2053, 0.4807], ["O", "6a", 0, 0, 0.4975], ["O", "18b", 0.0226, 0.4389, 0.6971], ["O", "18b", 0.0272, 0.2268, 0.9219], ["O", "18b", 0.0679, 0.3719, 0.1391], ["O", "18b", 0.1642, 0.0055, 0.6146], ["F", "6a", 0, 0, 0.3064]], "relaxed_in": "r²SCAN", "starting_structure": "a guess, made by putting other elements into another crystal's structure, and relaxing or resizing it with learned potentials"}, "ground_state": {"method": "r²SCAN", "program": "dft", "energy_above_hull_meV_per_atom": 0, "band_gap_eV": 5.85, "magnetic_order": "none"}, "notes_on_the_results": {"notes": ["Spin–orbit coupling doesn't change the gap in r²SCAN on this structure, and so is taken not to change HSE06's."], "on_the_method": {"known_error": "In our tests on 19 crystals other than halides to which it gave over 6 eV, HSE06 missed the measured gap, mostly an edge of absorption, by 0.65 eV on average, and was usually too narrow."}}, "run_times": {"this_property": ["HSE06 single point with band energies (48 atoms, 16 k-points, bands at 2 k-points): 56 s on 16 vCPUs (AMD EPYC).", "r²SCAN+SOC single point with band energies (48 atoms, 3×3×3 k-mesh, with a search for the band edges over many further k-points): 1.9 min on 16 vCPUs (AMD EPYC).", "Together these used 46 vCPU-minutes.", "Of these, the runs added for a study of the band edges with spin–orbit coupling (methods run: r²SCAN+SOC) used 31 vCPU-minutes.", "A calculation may also rest on runs that weren't added for it."]}}